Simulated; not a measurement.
{"material": "amorphous SiO₂/largely crystalline HfO₂ with an oxide layer of Ra, at 3.6×10¹⁴ cations/cm²", "family": "thinner and thicker dipole layers between amorphous silica and largely crystalline hafnia", "design": {"dopant": "Ra", "codopant": null, "share": 50, "cations": 4}, "added_cations_1e14_per_cm2": {"Ra": 3.63}, "method": "Learned potentials made this structure. NEP89 quenched the two films, and PET-MAD relaxed them, and then, with every mass set to 25 u, melted the middle of the stack at 5000 K, held it at 3200 K for 4.5 ps, cooled it to 1400 K in 9 ps and then to 100 K, and relaxed it. r²SCAN at 500 eV (PAW, Γ point, dipole correction) then relaxed it for up to 12 steps, towards 0.12 eV/Å. Atoms tagged 0 stayed where the potentials put them, and those tagged 2 moved as one body. The undoped stacks' and crystalline oxides' values were calculated beforehand in the DFT code, with the same PAW files. A threshold shift is the vacuum step of a blank, which is the same stack with a layer of HfO₂, less this stack's. The blank's layer has as many cations as this one. What HSE06 adds to the blank is taken from a blank with eight. No cell was tested for whether bonds still join the silica to the hafnia.", "check_against_measurements": "At this dose the method failed its check. With La, Al and Y, mean shifts from the blank were 0.165 V off, where predicting no shift gives 0.166, though the three came out in the measured order. From the stack with no layer, which wasn't the check's zero, they were 0.05 V off. The measured values were interpolated or scaled from other doses, and the other elements and quantities are unchecked at this one. No measured shift was compared for Ra.", "limits": "There is no silicon channel, gate metal or fixed charge, and the layer was put at the interface by hand. The potentials have no explicit long-range electrostatics. PET-MAD's energies favour large dipoles more than r²SCAN's do, so it probably exaggerates differences between layers. The slab's free faces can set its gap. The melt's height is fixed by an assumed volume for each oxide, which the added thickness mostly repeats.", "note": "This is one small glass. Its step scatters from glass to glass by 0.6 to 1.2 V, depending on the layer, so only the mean of many is a prediction. A state's shares are as the DFT code divides it among the atoms, and another division would give other shares.", "zero_of_the_shifts": "The blank only adds HfO₂ to HfO₂, which should shift nothing, yet its vacuum step lies 0.21 ± 0.05 V from that of the stack with no layer, for an unknown cause. So the zero of these shifts is unsure by about that much, and those from the blank were mostly more negative than the measured ones.", "threshold_shift_of_all_cells_V": {"mean": -0.875, "standard_error": 0.082, "cells": 128, "mean_from_the_stack_with_no_layer": -0.662}, "r2SCAN": {"vacuum_step_hafnia_less_silica_eV": -1.638, "slab_gap_eV": 3.239, "highest_filled_state_shares": {"Si": 0.05, "O": 0.94, "Hf": 0.0, "Ra": 0.01}, "lowest_empty_state_shares": {"Si": 0.0, "O": 0.52, "Hf": 0.48, "Ra": 0.0}, "threshold_shift_V": 0.236, "largest_force_left_eV_per_angstrom": 0.302, "dopants": {"Ra": {"effective_coordination_number": 5.54, "oxygen_bond_angstrom": 2.765, "share_of_its_oxygens_on_Si": 0.63, "share_of_its_oxygens_on_Hf": 0.63}}, "Si_O_Si_bridges": 42, "oxygens_on_one_Si": 12, "O_O_bonds": 0}, "structure_from_the_learned_potentials": {"cell_angstrom": [10.5, 10.5, 28.0], "elements": "Si O O Si Si Si Si O O Si Si O Si O O O O O O Si O O Si O O O O Si O Si O Si O O O O O O Si O O O Si O Si O Si Si O Si O Si Si O O Si O O O O O O O Si O Si O O O O O O O O O Hf Hf Hf O O O Hf O Hf O Hf O Hf Hf Hf O O O Hf O O Hf Hf O O Hf Hf O O O Hf O O Hf O O Hf O O O O O Hf Hf O O Hf O O Hf O O Hf Hf O O O O O O O O O O O Hf O O O O Ra O Ra Ra O Ra O", "tags": "00011000001101010111011001100101111101110100111110001101111001001010101012121222221222212211211211212121112211121121212211221222211121121121112211111111", "positions_angstrom": [[0.76, 0.581, 5.717], [4.452, 4.374, 7.883], [8.65, 3.185, 6.606], [2.448, 3.75, 11.482], [10.103, 4.766, 10.303], [4.683, 7.5, 6.417], [5.706, 1.906, 5.81], [0.191, 9.733, 6.424], [2.17, 0.05, 5.065], [8.631, 1.666, 6.017], [7.038, 6.54, 15.139], [4.472, 7.135, 10.139], [9.533, 9.768, 7.566], [10.434, 1.374, 15.243], [4.379, 6.017, 5.804], [9.109, 4.458, 11.465], [1.183, 1.844, 6.642], [9.463, 0.627, 11.276], [7.022, 7.07, 9.061], [8.301, 0.349, 12.411], [5.341, 3.475, 5.545], [5.71, 10.246, 9.253], [6.087, 7.072, 10.394], [3.704, 10.429, 7.32], [3.813, 7.754, 7.772], [1.61, 0.29, 10.679], [10.434, 6.371, 10.076], [9.352, 4.511, 7.21], [2.787, 3.875, 5.906], [1.85, 6.006, 13.461], [4.206, 8.718, 5.426], [8.938, 1.95, 14.954], [10.25, 10.014, 8.986], [8.431, 1.634, 13.421], [8.362, 9.527, 13.252], [6.219, 8.554, 11.198], [7.197, 1.58, 5.267], [6.049, 6.409, 13.903], [3.206, 4.387, 8.912], [6.482, 5.295, 16.089], [8.646, 0.603, 7.26], [3.65, 4.121, 10.44], [1.56, 3.396, 6.854], [2.054, 3.38, 8.399], [3.221, 7.231, 9.161], [1.041, 4.037, 10.774], [0.793, 7.469, 10.841], [3.072, 0.935, 10.857], [2.05, 8.029, 9.953], [7.62, 7.162, 7.565], [9.89, 1.242, 5.024], [4.726, 0.668, 8.35], [5.779, 10.068, 10.865], [2.825, 2.201, 11.858], [8.622, 8.436, 7.562], [0.085, 10.236, 10.535], [2.914, 6.907, 14.231], [3.758, 1.395, 9.455], [6.396, 5.826, 11.241], [9.582, 4.357, 8.806], [0.354, 4.46, 6.575], [10.494, 8.797, 11.272], [4.675, 0.869, 5.09], [4.265, 4.461, 6.259], [6.823, 0.555, 11.628], [3.661, 10.243, 5.694], [2.506, 5.83, 8.837], [8.454, 5.859, 6.981], [1.19, 6.852, 12.283], [5.608, 1.663, 7.427], [4.243, 10.414, 11.478], [6.298, 7.531, 6.678], [4.78, 7.343, 16.998], [6.636, 1.515, 22.974], [7.403, 10.461, 18.464], [5.198, 1.514, 21.448], [3.57, 10.219, 18.488], [10.454, 5.009, 21.444], [6.31, 10.262, 21.161], [9.081, 5.008, 22.912], [3.784, 6.769, 20.969], [10.448, 1.513, 21.445], [7.758, 1.388, 15.958], [5.196, 8.515, 21.454], [3.782, 10.267, 20.966], [7.783, 10.262, 22.546], [9.042, 3.253, 20.961], [4.319, 6.826, 18.789], [7.786, 6.761, 22.546], [7.787, 3.258, 22.544], [2.638, 10.499, 16.73], [0.853, 5.395, 14.591], [3.825, 8.519, 22.926], [9.944, 4.972, 15.918], [7.573, 2.869, 18.464], [9.036, 6.763, 20.961], [1.262, 1.424, 16.942], [9.346, 10.087, 18.798], [1.384, 8.514, 22.973], [10.4, 5.196, 19.41], [2.533, 6.763, 22.55], [6.432, 1.389, 17.47], [6.319, 3.262, 21.153], [2.696, 2.965, 16.92], [0.025, 10.331, 17.317], [3.641, 3.021, 18.665], [1.07, 3.261, 21.153], [6.642, 5.01, 22.974], [9.492, 3.356, 18.814], [8.505, 8.423, 17.727], [2.663, 8.24, 18.726], [2.535, 3.261, 22.547], [2.381, 1.387, 18.872], [0.082, 6.634, 17.247], [1.062, 6.763, 21.16], [5.147, 8.674, 19.294], [1.06, 10.264, 21.16], [8.871, 6.77, 18.751], [2.531, 10.264, 22.55], [9.077, 8.513, 22.916], [6.922, 8.093, 15.682], [6.44, 8.632, 17.578], [3.826, 1.514, 22.922], [3.792, 3.26, 20.965], [6.6, 4.611, 17.914], [6.311, 6.764, 21.162], [1.39, 5.011, 22.973], [10.447, 8.514, 21.446], [5.202, 5.011, 21.449], [8.883, 3.572, 14.998], [2.748, 5.486, 18.395], [10.334, 8.289, 19.391], [9.033, 10.264, 20.959], [5.066, 4.877, 19.273], [4.931, 1.438, 19.14], [6.637, 8.512, 22.976], [10.092, 1.507, 19.294], [8.611, 5.022, 17.697], [1.384, 1.517, 22.975], [5.237, 10.248, 17.054], [1.316, 6.772, 18.78], [0.077, 3.34, 17.163], [3.83, 5.012, 22.918], [9.076, 1.508, 22.919], [5.275, 3.159, 17.259], [3.913, 4.733, 15.389], [8.648, 6.294, 15.033], [4.768, 8.662, 14.003], [7.09, 4.061, 12.593], [6.841, 6.662, 18.56], [9.988, 8.839, 15.047], [2.604, 4.65, 12.838]]}, "structure_after_r2SCAN": {"cell_angstrom": [10.5, 10.5, 28.0], "elements": "Si O O Si Si Si Si O O Si Si O Si O O O O O O Si O O Si O O O O Si O Si O Si O O O O O O Si O O O Si O Si O Si Si O Si O Si Si O O Si O O O O O O O Si O Si O O O O O O O O O Hf Hf Hf O O O Hf O Hf O Hf O Hf Hf Hf O O O Hf O O Hf Hf O O Hf Hf O O O Hf O O Hf O O Hf O O O O O Hf Hf O O Hf O O Hf O O Hf Hf O O O O O O O O O O O Hf O O O O Ra O Ra Ra O Ra O", "tags": "00011000001101010111011001100101111101110100111110001101111001001010101012121222221222212211211211212121112211121121212211221222211121121121112211111111", "positions_angstrom": [[0.76, 0.581, 5.717], [4.452, 4.374, 7.883], [8.65, 3.185, 6.606], [2.445, 3.609, 11.494], [10.15, 4.668, 10.316], [4.683, 7.5, 6.417], [5.706, 1.906, 5.81], [0.191, 9.733, 6.424], [2.17, 0.05, 5.065], [8.631, 1.666, 6.017], [7.28, 5.918, 15.456], [4.635, 6.852, 10.012], [9.533, 9.768, 7.566], [10.562, 0.884, 15.416], [4.379, 6.017, 5.804], [9.108, 4.358, 11.427], [1.183, 1.844, 6.642], [9.468, 0.39, 11.395], [7.131, 6.896, 9.072], [8.308, 0.112, 12.538], [5.341, 3.475, 5.545], [5.791, 10.335, 9.234], [6.209, 7.013, 10.394], [3.704, 10.429, 7.32], [3.813, 7.754, 7.772], [1.615, 0.159, 10.67], [10.62, 6.24, 10.187], [9.352, 4.511, 7.21], [2.787, 3.875, 5.906], [2.026, 5.779, 13.615], [4.206, 8.718, 5.426], [9.083, 1.541, 15.159], [10.221, 9.944, 9.018], [8.506, 1.329, 13.62], [8.281, 9.237, 13.298], [6.272, 8.561, 11.005], [7.197, 1.58, 5.267], [6.39, 5.609, 14.182], [3.207, 4.366, 8.918], [6.698, 4.765, 16.455], [8.646, 0.603, 7.26], [3.63, 4.058, 10.444], [1.56, 3.396, 6.854], [2.054, 3.38, 8.399], [3.31, 7.146, 9.18], [1.038, 3.847, 10.778], [0.956, 7.302, 11.027], [3.073, 0.812, 10.838], [2.263, 7.875, 10.19], [7.62, 7.162, 7.565], [9.89, 1.242, 5.024], [4.726, 0.668, 8.35], [5.819, 10.083, 10.836], [2.84, 2.064, 11.843], [8.622, 8.436, 7.562], [0.095, 10.07, 10.579], [3.235, 6.574, 14.249], [3.724, 1.347, 9.442], [6.526, 6.071, 11.582], [9.582, 4.357, 8.806], [0.354, 4.46, 6.575], [10.597, 8.63, 11.311], [4.675, 0.869, 5.09], [4.265, 4.461, 6.259], [6.859, 0.467, 11.733], [3.661, 10.243, 5.694], [2.512, 5.807, 8.797], [8.454, 5.859, 6.981], [1.254, 6.688, 12.509], [5.608, 1.663, 7.427], [4.278, 10.33, 11.421], [6.298, 7.531, 6.678], [4.986, 6.727, 17.322], [6.813, 0.967, 23.278], [7.627, 9.934, 18.689], [5.375, 0.966, 21.752], [3.757, 9.714, 18.749], [10.63, 4.462, 21.748], [6.487, 9.715, 21.465], [9.258, 4.46, 23.216], [3.961, 6.222, 21.272], [10.625, 0.966, 21.749], [7.912, 0.952, 16.177], [5.372, 7.967, 21.758], [3.959, 9.719, 21.27], [7.96, 9.714, 22.85], [9.219, 2.706, 21.264], [4.538, 6.277, 19.11], [7.963, 6.214, 22.85], [7.963, 2.711, 22.848], [2.813, 9.968, 17.036], [1.089, 5.163, 14.826], [4.002, 7.971, 23.23], [10.231, 4.516, 16.159], [7.792, 2.307, 18.748], [9.213, 6.216, 21.265], [1.462, 0.919, 17.133], [9.548, 9.554, 19.062], [1.561, 7.966, 23.277], [10.605, 4.648, 19.72], [2.71, 6.216, 22.854], [6.619, 0.868, 17.744], [6.496, 2.714, 21.457], [2.902, 2.447, 17.114], [0.152, 9.882, 17.553], [3.811, 2.529, 18.874], [1.246, 2.714, 21.457], [6.818, 4.462, 23.278], [9.716, 2.807, 19.082], [8.683, 7.876, 17.992], [2.875, 7.691, 19.033], [2.712, 2.714, 22.851], [2.551, 0.905, 19.114], [0.322, 6.094, 17.561], [1.239, 6.216, 21.464], [5.372, 8.118, 19.588], [1.237, 9.717, 21.464], [9.072, 6.231, 19.022], [2.708, 9.717, 22.854], [9.254, 7.966, 23.22], [7.059, 7.506, 15.889], [6.606, 8.072, 17.8], [4.003, 0.966, 23.226], [3.968, 2.712, 21.268], [6.817, 4.056, 18.238], [6.488, 6.217, 21.466], [1.566, 4.463, 23.277], [10.624, 7.967, 21.75], [5.379, 4.463, 21.753], [9.137, 3.151, 15.262], [2.949, 4.899, 18.749], [10.527, 7.755, 19.686], [9.209, 9.717, 21.263], [5.28, 4.328, 19.593], [5.105, 0.912, 19.419], [6.814, 7.965, 23.28], [10.274, 0.959, 19.624], [8.834, 4.473, 18.0], [1.561, 0.969, 23.278], [5.427, 9.713, 17.375], [1.528, 6.227, 19.095], [0.295, 2.803, 17.444], [4.007, 4.465, 23.222], [9.253, 0.961, 23.223], [5.47, 2.645, 17.547], [4.106, 4.475, 15.654], [8.9, 5.828, 15.432], [5.44, 7.966, 13.605], [7.022, 3.708, 12.366], [7.06, 6.11, 18.897], [9.91, 8.425, 15.259], [2.622, 4.415, 12.883]]}, "run_times": ["melt and quench of 2 cells with the learned potential PET-MAD, 64 runs (152 atoms): 1,861 to 4,522 s each on 4 vCPUs (AMD EPYC, Intel Xeon).", "r²SCAN relaxation, 128 runs (152 atoms): 225 to 1,373 s each on 16 vCPUs (AMD EPYC, Intel Xeon).", "HSE06 single point, 4 runs (152 atoms): 377 to 443 s each on 16 vCPUs (AMD EPYC)."]}